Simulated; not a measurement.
{"formula": "Rb2BaUTe4", "space_group": "P2/m", "property": "effective masses", "method": {"name": "r²SCAN+rVV10 without spin–orbit coupling or phonons, as the bare bands' conductivity masses, averaged over each edge's carriers at 300 K", "program": "The DFT code and BoltzTraP2 26.3.1"}, "notes": ["A carrier's mass is the harmonic mean over directions.", "The distance to the next band is the least at one k-point, among the states within 0.1 eV of the edge.", "The moments are held in their order, which a real crystal may have lost at 300 K. Another order, even of nearly the same energy, can halve or double a heavy mass.", "Values are capped at 50 mₑ. A heavier mass is only rough, and the interpolation's noise can make it far too light.", "In reality an actinide's 5f bands are much changed by spin–orbit coupling and by correlation, which are left out, so the figures for any edge that is made of them are only a rough guide.", "The remaining notes are on the crystal's structure and ground state.", "A partly filled 5f shell has several states in r²SCAN, and a calculation can end in one that is up to 0.1 eV per atom above the lowest, with another gap and another ranking of the magnetic orders.", "The ground state's moments on uranium are the spins alone, without the orbital moments that spin–orbit coupling brings. The real moments on uranium, and their order, may be quite different, or they may vanish.", "Spin–orbit coupling, which is left out, splits the 5f bands of uranium, and may change the band gap markedly.", "r²SCAN+rVV10 can choose the wrong magnetic order, or give one to a crystal that really has none."], "caution": "Some of these results are doubtful; see the notes after them.", "values": {"electron_mass_mₑ": 5.6, "electron_masses_by_direction_mₑ": {"along b": 2.1, "at 5° from c": 22, "at 5° from the normal to the bc plane": "over 50"}, "electron_density_of_states_mass_mₑ": 4.5, "effective_density_of_conduction_states_at_300_K_per_cm3": 2.4e+20, "distance_to_the_next_conduction_band_of_its_spin_eV": 0.29, "hole_mass_mₑ": 1.5, "hole_masses_by_direction_mₑ": {"along b": 0.5, "along c": 45, "normal to the bc plane": "over 50"}, "hole_density_of_states_mass_mₑ": 3.0, "effective_density_of_valence_states_at_300_K_per_cm3": 1.3e+20, "distance_to_the_next_valence_band_of_its_spin_eV": 0.34}, "structure": {"cell": {"a": 8.372, "b": 4.746, "c": 8.784, "beta": 107.77}, "sites": [["Rb", "1a", 0, 0, 0], ["Rb", "1e", 0.5, 0.5, 0], ["Ba", "1f", 0, 0.5, 0.5], ["U", "1g", 0.5, 0, 0.5], ["Te", "2m", 0.2731, 0, 0.7121], ["Te", "2n", 0.2903, 0.5, 0.296]], "relaxed_in": "r²SCAN+rVV10", "starting_structure": "a calculated one from the Alexandria database"}, "ground_state": {"method": "r²SCAN+rVV10", "program": "dft", "energy_above_hull_meV_per_atom": 15, "magnetic_order": "antiferromagnetic"}, "notes_on_the_results": {"notes": ["Electrons: 2.07 mₑ along b, 22.2 at 5° from c and 110 at 5° from the normal to the bc plane, with a harmonic mean of 5.59. Their density-of-states mass, with all bands and valleys, is 4.51 mₑ. At the edge's own wavevector, the next band of its spin lies 0.33 eV higher. Among the states within 0.1 eV of the edge, that vertical distance falls to about 0.29 eV.", "Holes: 0.50 mₑ along b, 45.1 along c and 340 normal to the bc plane, with a harmonic mean of 1.47. Their density-of-states mass, with all bands and valleys, is 3.02 mₑ. At the edge's own wavevector, the next band of its spin lies 0.43 eV lower. Among the states within 0.1 eV of the edge, that vertical distance falls to about 0.34 eV.", "The gap of these bands, 0.45 eV, is well under HSE06's, 1.61, so their edges may be other states than the real ones, or have other shapes.", "The magnetic cell is twice as large as the crystal's primitive cell. That folds the bands, so the next band can be the same one, brought from another wavevector.", "The remaining notes are on the crystal's structure and ground state.", "In r²SCAN+rVV10, a gap as narrow as this crystal's is often half the real one, or less."], "on_the_method": {"known_error": "We have no test on magnets or on bands as narrow as its electrons', whose masses depend strongly on the functional, and whose real carriers often hop as small polarons."}}, "run_times": {"this_property": ["r²SCAN+rVV10 single point with band energies, 5 runs (16 atoms, 144 k-points, spin-polarised): from 2.4 min (bands at 30 k-points) to 5.4 min (bands at 320 k-points) on 16 vCPUs (Intel Xeon), summing to 18 min.", "BoltzTraP2, band interpolation and Boltzmann transport (16 atoms, 12 bands, 298 irreducible k-points): 5 s on 4 vCPUs (AMD EPYC).", "Together these used 4.8 vCPU-hours."]}}